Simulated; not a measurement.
{"formula": "BaY2Si2S8", "space_group": "Cc", "property": "spin–orbit splittings at the band edges", "method": {"name": "r²SCAN with spin–orbit coupling", "program": "dft", "known_error": "In our tests on 11 semiconductors with no atom heavier than tellurium, r²SCAN's split-off energies were typically 5% under the measured ones (in Carrier and Wei, arXiv:cond-mat/0403409), while its gaps are usually too narrow, and its spin splittings have had only one test against measurement (Sakano et al., arXiv:1205.3005)."}, "notes": ["The bands, and so the gap, were made self-consistent with spin–orbit coupling, with no atom moved.", "Coordinates of k are in the reciprocal axes of the conventional cell.", "The remaining notes are on the crystal's structure and ground state.", "The gap in r²SCAN is typically 20 to 30% too narrow, by our tests."], "structure": {"cell": {"a": 15.28, "b": 9.248, "c": 10.236, "beta": 120.89}, "sites": [["Ba", "4a", 0, 0.0611, 0], ["Y", "4a", 0.1656, 0.4027, 0.4944], ["Y", "4a", 0.321, 0.0757, 0.0079], ["Si", "4a", 0.24, 0.2702, 0.2274], ["Si", "4a", 0.4, 0.2215, 0.7646], ["S", "4a", 0.1629, 0.2649, 0.9842], ["S", "4a", 0.1791, 0.1464, 0.342], ["S", "4a", 0.2259, 0.4844, 0.2871], ["S", "4a", 0.2505, 0.1486, 0.6996], ["S", "4a", 0.3812, 0.4279, 0.6666], ["S", "4a", 0.3836, 0.1833, 0.2945], ["S", "4a", 0.483, 0.0939, 0.6949], ["S", "4a", 0.4879, 0.2147, 0.0075]], "relaxed_in": "r²SCAN", "starting_structure": "a guess, made by putting other elements into another crystal's structure, and relaxing or resizing it with learned potentials"}, "values": {"r²SCAN_gap_without_the_coupling_eV": 3.2, "r²SCAN_gap_with_the_coupling_eV": 3.19, "valence_top_at": "near k = (0.43, 0.49, −0.04)", "conduction_bottom_at": "near k = (0.17, 0.33, −0.33)", "valence_spin_splitting_meV": 4, "valence_spin_splitting_coefficient_α_eV_Å": "under 0.05", "conduction_spin_splitting_meV": 14}, "ground_state": {"method": "r²SCAN", "program": "dft", "energy_above_hull_meV_per_atom": 10, "magnetic_order": "none"}, "notes_on_the_results": {"notes": ["Without the coupling, neither edge is a threefold level that lies clear of the other bands, so no split-off energy is given.", "Spins at the valence edge: the band's two branches lie 3.6 meV apart. The edge lies 0.056 Å⁻¹ from the zone-boundary point k = (0.5, 0.5, 0), where time reversal makes them meet, and under 1 meV higher than the band there. Near that point they have no splitting that is linear in k, or one with a coefficient under 0.05 eV Å. The fit gives about 0.041, which is too small to be resolved here.", "Spins at the conduction edge: the band's two branches lie 14 meV apart. The edge lies 0.182 Å⁻¹ from the zone-boundary point k = (0.5, 0.5, −0.5), where time reversal makes them meet, and 38 meV lower than the band there. That is more than the splitting, so the edge has been moved by something else, and no linear coefficient describes it. Close to that point the band's branches part by 2αk, with α of 0.06 eV Å roughly along [2 3 −1], under 0.05 roughly along [2 −3 1], and next to nothing at right angles to both, which doesn't count as the edge's."]}, "run_times": {"this_property": ["r²SCAN+SOC single point with band energies (26 atoms, 16 k-points, with a search for the band edges over many further k-points): 2.6 min on 16 vCPUs (AMD EPYC)."]}}